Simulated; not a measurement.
{"film": "organosilicate glass (SiCOH) with two methyl groups to three Si", "gas": "HF", "bond": "Si–O", "reaction": "Si–O + HF → Si–F + H–O", "method": "Plane-wave PAW DFT in VASP 6.6.1, at Γ, in fixed periodic cells with one molecule and no spin. The learned potential PET-MAD, with D3(BJ), proposed paths from each bond's roomiest sides, chose the bonds that DFT repeats, and chose the optimiser's steps. r²SCAN+rVV10 converged every minimum and saddle on its own forces at 400 eV, and relaxed down both sides of each saddle. Vibrations, and the energies that an outcome or a doubt quotes, are also at those settings. The other energies are single points at those structures, at 600 eV and with harder PAW datasets for most non-metals, in r²SCAN+rVV10, r²SCAN, rev-vdW-DF2 and PBE0-D3(BJ), of which the last three may prefer other structures. The top and the products were also tried as a triplet and with opposed spins, in r²SCAN+rVV10.", "cells": "The film is modelled by 5 periodic cells, with no surface, which were chosen from 12 for a low energy and a wide gap. Each was built from chosen groups, with no dangling bond, by Wooten, Winer and Weaire's bond switching on our own rough springs, at a chosen 1.45 g/cm³, so its chemistry is assumed, and a deposited film has more defects. The learned potential PET-MAD-S 1.6 then relaxed each, with or without a brief anneal, and kept whichever of 50 or more local disturbances lowered it, and r²SCAN+rVV10 relaxed it to zero stress. This record uses 3 of them, with their atoms relaxed again in VASP.", "atoms_in_a_cell": {"Si": 27, "C": 18, "O": 45, "H": 54}, "check_against_measurements": "These reactions missed our check against the literature, which is thin, and covers only H₂O and H₂ at Si–O, Ge–O, Si–Si and Si–N. With zero-point energies, r²SCAN+rVV10's lowest energies of reaction were 0.5 to 1.6 eV under four measured enthalpies, in silica, a sodium silicate and amorphous silicon, with one sign right. That mean error of 1.1 eV, or 530% of their size, misses both our first mark of 35% and the looser 0.3 eV that replaced it. Looking afterwards, we found each measured value between our lowest and typical ones, so these quickly made cells' most strained bonds are probably weaker than those that such measurements see. Only two of three measured orders were right, as H₂ came out harder to free from silicon than from its nitride. Two barriers met their mark of 25% on average, which says little: H₂'s release from silicon was 36% too high, and SiO₂'s typical barrier for H₂O matched a value that a model only extrapolates from the growth of cracks.", "known_errors": "In 14 such reactions of small molecules, all four functionals put the top too low against CCSD(T), by 0.16 to 0.23 eV on average (12 to 18%). So their agreement doesn't bound the error, and a rate may be 10³ to 10⁴ times too high at 25 °C, though tunnelling would raise the true one. Their energies of reaction were 0.03 to 0.05 eV off (4 to 8%). At 26 bonds in films, none of them a sulphide or selenide, our second DFT code agreed in r²SCAN+rVV10 to about 0.01 eV (1 to 2%). So did a 2×2×2 mesh, but for In₂O₃ and silicon's Si–Si, where it was 0.05 to 0.08 eV higher (3 to 13%). The search can miss the molecule's lowest pose near a bond, which leaves a barrier too low. The rest is by the learned potential. In a cell twice as wide, tops moved by 0.05 eV on average (3%) and products by 0.08 eV (13%), mostly down. The choice of random bonds leaves a typical value unsure by about 0.2 eV (11% of a top, and 27% of an energy of reaction), and a lowest value depends on these cells' few most strained bonds. In eight cases of silicon's compounds with no metal, a search with twice the effort moved no lowest or median top or energy of reaction by over 0.07 eV (7% of their mean size).", "definitions": "The molecule H–Y splits across one of the film's bonds M–X, to give M–Y and X–H. Here M is Si, X is O, and Y is the molecule's F. Energies over the free gas include the strain of making room in a cell of fixed volume, which a surface would spare, and which can outweigh the bonds' own energies in a dense film or for a large molecule. The molecule reacts alone, inside the film. A second molecule, a surface, a charge or a radical can lower the barrier greatly. Other reactions, as where H goes to an atom that isn't bonded to M, weren't searched, and may be easier or end lower. These products too may lie lower once they have moved further apart. The top is the path's highest saddle, and the barrier counts from the lowest minimum found before it, which is usually the intact molecule near the bond or bound to M. Its way through the film to that minimum isn't included, and may be the slower step. The potential also proposed other forms of the molecule and of the products near the path's two ends, and the ways between those and the path weren't followed. The energy of reaction is that of the products' lowest form found. Where the film relaxed lower once the gas was taken away, energies count from that. Rates are for one bond, by harmonic transition-state theory, with no tunnelling or back reaction. Only the molecule, M, X and X's own H vibrate, none more softly than 60 cm⁻¹. A prefactor goes with the barrier as given, and so holds the zero-point term. The rate at 1 bar is the rate once there times the chance that a molecule is there, in equilibrium with an ideal gas, and free energies have each gas at 1 bar. The film needn't last at these temperatures.", "search": "The cells have 270 such bonds. The potential searched 24 at random, and 24 more whose tops or products were their cell's lowest in a quicker look at the rest. At the random ones it found a saddle at 24. Those counts aren't DFT's. At each bond with a barrier the potential then tried eight more poses of the intact molecule, and any in which the film had moved far or settled was passed over. DFT relaxed the lowest if it looked likely to add at least 0.08 eV and a tenth to the barrier, beyond any lasting change of the film at the path's start. At 1 of the bonds below, DFT began from a second search, with twice the effort, which had found a lower top or resting pose.", "summary_eV": {"the lowest top over the free gas": {"r²SCAN+rVV10": 0.56, "r²SCAN": 0.69, "rev-vdW-DF2": 0.57, "PBE0-D3(BJ)": 0.69}, "the barrier at the bond with the lowest top": {"r²SCAN+rVV10": 1.0, "r²SCAN": 1.01, "rev-vdW-DF2": 0.92, "PBE0-D3(BJ)": 1.07}, "the lowest energy of reaction": {"r²SCAN+rVV10": -0.81, "r²SCAN": -0.7, "rev-vdW-DF2": -0.7, "PBE0-D3(BJ)": -0.68}, "a typical top over the free gas": {"r²SCAN+rVV10": 0.89, "r²SCAN": 1.03, "rev-vdW-DF2": 0.93, "PBE0-D3(BJ)": 1.07, "note": "It's over 3 bonds."}, "a typical barrier": {"r²SCAN+rVV10": 1.31, "r²SCAN": 1.33, "rev-vdW-DF2": 1.26, "PBE0-D3(BJ)": 1.4, "note": "It's over 3 bonds."}, "a typical energy of reaction": {"r²SCAN+rVV10": -0.39, "r²SCAN": -0.26, "rev-vdW-DF2": -0.28, "PBE0-D3(BJ)": -0.26, "note": "It's over 3 bonds."}}, "methods_agree_on": {"the sign of the lowest energy of reaction": true, "the sign of a typical energy of reaction": true, "the order of the bonds' tops": true, "the order of their energies of reaction": false}, "bonds": [{"cell": 1, "atoms_M_and_X": [25, 53], "chosen_for": "being typical", "outcome": "The path has one saddle. The barrier counts from another minimum of the molecule's, which lies 0.06 eV under the path's start. The products' lowest form is 0.07 eV under the path's own end.", "over_the_free_gas_and_the_bare_film_eV": {"before the top": {"r²SCAN+rVV10": -0.41, "r²SCAN": -0.29, "rev-vdW-DF2": -0.35, "PBE0-D3(BJ)": -0.32}, "top": {"r²SCAN+rVV10": 0.91, "r²SCAN": 1.04, "rev-vdW-DF2": 0.9, "PBE0-D3(BJ)": 1.06}, "products": {"r²SCAN+rVV10": -0.36, "r²SCAN": -0.22, "rev-vdW-DF2": -0.3, "PBE0-D3(BJ)": -0.23}}, "barrier_eV": {"r²SCAN+rVV10": 1.32, "r²SCAN": 1.33, "rev-vdW-DF2": 1.24, "PBE0-D3(BJ)": 1.38}, "r²SCAN+rVV10": {"zero-point_energies_to_add_eV": {"before the top": 0.07, "top": 0.03, "products": 0.09}, "top's_imaginary_wavenumber_with_the_rest_of_the_film_held_per_cm": 161, "bare_film": {"M's_neighbours_Å": "O 1.62, O 1.62, O 1.63, C 1.85", "X's_neighbours_Å": "Si 1.60, Si 1.63", "angles_at_X_from_M_degrees": [145], "distances_Å": {"M–X": 1.63}, "Bader_charges": {"M": 3.15, "X": -1.64}, "gap_at_Γ_eV": {"r²SCAN+rVV10": 6.13, "PBE0-D3(BJ)": 7.91}}, "before the top": {"distances_Å": {"M–X": 1.63, "M–Y": 3.78, "Y–H": 0.95, "X–H": 2.64}, "Bader_charges": {"M": 3.15, "X": -1.64, "Y": -0.81, "H": 0.77}, "Y's_neighbours_Å": "H 0.95", "gap_at_Γ_eV": {"r²SCAN+rVV10": 6.15, "PBE0-D3(BJ)": 7.95}}, "top": {"distances_Å": {"M–X": 1.83, "M–Y": 1.97, "Y–H": 1.36, "X–H": 1.06}, "Bader_charges": {"M": 3.13, "X": -1.55, "Y": -0.83, "H": 0.68}, "gap_at_Γ_eV": {"r²SCAN+rVV10": 5.91, "PBE0-D3(BJ)": 7.72}}, "products": {"distances_Å": {"M–X": 3.11, "M–Y": 1.6, "Y–H": 3.02, "X–H": 0.97}, "Bader_charges": {"M": 3.16, "X": -1.48, "Y": -0.86, "H": 0.67}, "Y's_neighbours_Å": "Si 1.60", "gap_at_Γ_eV": {"r²SCAN+rVV10": 6.18, "PBE0-D3(BJ)": 7.99}}, "atoms_about_M_at_the_top_Å": "Si(M) 0.00 0.00 0.00; O 1.53 0.08 -0.56; O -0.83 1.10 -0.93; O(X) 0.00 1.19 1.40; C -0.97 -1.56 -0.30; F(Y) 0.56 -0.91 1.65; H(H) 0.35 0.39 2.00; H -1.79 -1.63 0.42; H -0.33 -2.43 -0.16; H -1.39 -1.58 -1.31; Si 2.67 -1.02 -0.89; Si 0.66 2.70 1.64; H 2.50 -2.31 1.18; O 0.07 3.73 0.59; O 2.26 2.61 1.57; O 0.24 3.04 3.15; H 1.86 -1.68 3.82; H -0.45 0.50 4.79", "rates": {"25 °C": {"log10_prefactor_per_s": 12.3, "log10_rate_once_there_per_s": -10.0, "log10_rate_at_1_bar_per_s": -10.5, "its_range_over_the_methods": [-12.9, -10.1], "free_energy_of_reaction_eV": 0.14}, "400 °C": {"log10_prefactor_per_s": 11.8, "log10_rate_once_there_per_s": 1.9, "log10_rate_at_1_bar_per_s": -1.7, "its_range_over_the_methods": [-2.8, -1.6], "free_energy_of_reaction_eV": 0.69}, "900 °C": {"log10_prefactor_per_s": 11.6, "log10_rate_once_there_per_s": 5.9, "log10_rate_at_1_bar_per_s": 1.4, "its_range_over_the_methods": [0.7, 1.4], "free_energy_of_reaction_eV": 1.38}}}}, {"cell": 2, "atoms_M_and_X": [7, 76], "chosen_for": "low products", "outcome": "The path has one saddle.", "over_the_free_gas_and_the_bare_film_eV": {"before the top": {"r²SCAN+rVV10": -0.4, "r²SCAN": -0.28, "rev-vdW-DF2": -0.32, "PBE0-D3(BJ)": -0.32}, "top": {"r²SCAN+rVV10": 0.76, "r²SCAN": 0.89, "rev-vdW-DF2": 0.75, "PBE0-D3(BJ)": 0.89}, "products": {"r²SCAN+rVV10": -0.81, "r²SCAN": -0.7, "rev-vdW-DF2": -0.7, "PBE0-D3(BJ)": -0.68}}, "barrier_eV": {"r²SCAN+rVV10": 1.16, "r²SCAN": 1.16, "rev-vdW-DF2": 1.08, "PBE0-D3(BJ)": 1.21}, "r²SCAN+rVV10": {"zero-point_energies_to_add_eV": {"before the top": 0.07, "top": 0.0, "products": 0.1}, "top's_imaginary_wavenumber_with_the_rest_of_the_film_held_per_cm": 314, "bare_film": {"M's_neighbours_Å": "O 1.62, O 1.64, O 1.64, C 1.84", "X's_neighbours_Å": "Si 1.63, Si 1.64", "angles_at_X_from_M_degrees": [134], "distances_Å": {"M–X": 1.64}, "Bader_charges": {"M": 3.15, "X": -1.64}, "gap_at_Γ_eV": {"r²SCAN+rVV10": 6.23, "PBE0-D3(BJ)": 7.97}}, "before the top": {"distances_Å": {"M–X": 1.66, "M–Y": 3.62, "Y–H": 0.95, "X–H": 1.63}, "Bader_charges": {"M": 3.15, "X": -1.63, "Y": -0.79, "H": 0.74}, "Y's_neighbours_Å": "H 0.95", "gap_at_Γ_eV": {"r²SCAN+rVV10": 6.15, "PBE0-D3(BJ)": 7.88}}, "top": {"distances_Å": {"M–X": 1.8, "M–Y": 2.02, "Y–H": 1.27, "X–H": 1.1}, "Bader_charges": {"M": 3.14, "X": -1.57, "Y": -0.81, "H": 0.69}, "gap_at_Γ_eV": {"r²SCAN+rVV10": 6.12, "PBE0-D3(BJ)": 7.89}}, "products": {"distances_Å": {"M–X": 3.52, "M–Y": 1.62, "Y–H": 1.94, "X–H": 0.97}, "Bader_charges": {"M": 3.15, "X": -1.47, "Y": -0.87, "H": 0.66}, "Y's_neighbours_Å": "Si 1.62", "gap_at_Γ_eV": {"r²SCAN+rVV10": 6.23, "PBE0-D3(BJ)": 8.0}}, "atoms_about_M_at_the_top_Å": "Si(M) 0.00 0.00 0.00; O -0.62 -1.21 0.88; O 1.64 0.00 0.31; O(X) -0.26 1.48 1.00; C 0.03 -0.26 -1.83; F(Y) -1.84 0.79 -0.31; H(H) -1.28 1.51 0.58; H 0.76 -1.04 -2.06; H 0.35 0.65 -2.35; H -0.95 -0.54 -2.23; Si 0.44 2.29 2.28; H -2.87 -1.46 -1.24; O 1.53 1.34 2.97; H -3.68 -0.02 0.44; H -3.14 1.79 -1.78; O 1.12 3.61 1.69; O -0.76 2.61 3.30", "rates": {"25 °C": {"log10_prefactor_per_s": 13.1, "log10_rate_once_there_per_s": -6.4, "log10_rate_at_1_bar_per_s": -7.2, "its_range_over_the_methods": [-9.4, -7.1], "free_energy_of_reaction_eV": -0.31}, "400 °C": {"log10_prefactor_per_s": 12.4, "log10_rate_once_there_per_s": 3.7, "log10_rate_at_1_bar_per_s": -0.2, "its_range_over_the_methods": [-1.2, -0.2], "free_energy_of_reaction_eV": 0.23}, "900 °C": {"log10_prefactor_per_s": 12.2, "log10_rate_once_there_per_s": 7.2, "log10_rate_at_1_bar_per_s": 2.3, "its_range_over_the_methods": [1.7, 2.3], "free_energy_of_reaction_eV": 0.93}}}}, {"cell": 3, "atoms_M_and_X": [9, 75], "chosen_for": "being typical", "outcome": "The path has 2 saddles. The barrier counts from another minimum of the molecule's, which lies 0.16 eV under the path's start. The products' lowest form is 0.23 eV under the path's own end.", "over_the_free_gas_and_the_bare_film_eV": {"before the top": {"r²SCAN+rVV10": -0.48, "r²SCAN": -0.38, "rev-vdW-DF2": -0.43, "PBE0-D3(BJ)": -0.42}, "top": {"r²SCAN+rVV10": 0.88, "r²SCAN": 1.02, "rev-vdW-DF2": 0.9, "PBE0-D3(BJ)": 1.04}, "products": {"r²SCAN+rVV10": -0.41, "r²SCAN": -0.29, "rev-vdW-DF2": -0.24, "PBE0-D3(BJ)": -0.28}}, "barrier_eV": {"r²SCAN+rVV10": 1.36, "r²SCAN": 1.4, "rev-vdW-DF2": 1.34, "PBE0-D3(BJ)": 1.46}, "r²SCAN+rVV10": {"zero-point_energies_to_add_eV": {"before the top": 0.07, "top": 0.03, "products": 0.1}, "top's_imaginary_wavenumber_with_the_rest_of_the_film_held_per_cm": 196, "each_step's_start,_saddle_and_end_over_the_path's_start,_at_the_search's_settings,_eV": [[0.0, 1.18, 1.08], [1.08, 1.08, 0.16]], "bare_film": {"M's_neighbours_Å": "O 1.61, O 1.61, O 1.61, O 1.62", "X's_neighbours_Å": "Si 1.61, Si 1.62", "angles_at_X_from_M_degrees": [145], "distances_Å": {"M–X": 1.61}, "Bader_charges": {"M": 3.27, "X": -1.64}, "gap_at_Γ_eV": {"r²SCAN+rVV10": 6.12, "PBE0-D3(BJ)": 7.88}}, "before the top": {"distances_Å": {"M–X": 1.61, "M–Y": 4.01, "Y–H": 0.95, "X–H": 4.28}, "Bader_charges": {"M": 3.28, "X": -1.64, "Y": -0.8, "H": 0.76}, "Y's_neighbours_Å": "H 0.95", "gap_at_Γ_eV": {"r²SCAN+rVV10": 6.13, "PBE0-D3(BJ)": 7.93}}, "top": {"distances_Å": {"M–X": 1.79, "M–Y": 1.93, "Y–H": 1.34, "X–H": 1.07}, "Bader_charges": {"M": 3.28, "X": -1.56, "Y": -0.82, "H": 0.69}, "gap_at_Γ_eV": {"r²SCAN+rVV10": 6.18, "PBE0-D3(BJ)": 7.96}}, "products": {"distances_Å": {"M–X": 3.43, "M–Y": 1.59, "Y–H": 2.62, "X–H": 0.97}, "Bader_charges": {"M": 3.27, "X": -1.46, "Y": -0.86, "H": 0.65}, "Y's_neighbours_Å": "Si 1.59", "gap_at_Γ_eV": {"r²SCAN+rVV10": 6.08, "PBE0-D3(BJ)": 7.86}}, "atoms_about_M_at_the_top_Å": "Si(M) 0.00 0.00 0.00; O 0.89 -1.34 0.12; O 0.78 1.43 -0.07; O -0.60 -0.10 -1.54; O(X) -1.63 -0.01 0.72; F(Y) 0.17 0.10 1.92; H(H) -1.14 0.02 1.67; Si 0.83 2.68 0.95; Si -3.11 0.79 0.63; O -2.86 2.31 0.21; O 1.82 2.49 2.21; O -4.05 0.02 -0.39; H -1.15 -1.33 3.72; O -3.64 0.71 2.14", "rates": {"25 °C": {"log10_prefactor_per_s": 12.4, "log10_rate_once_there_per_s": -10.6, "log10_rate_at_1_bar_per_s": -10.7, "its_range_over_the_methods": [-12.8, -10.5], "free_energy_of_reaction_eV": 0.1}, "400 °C": {"log10_prefactor_per_s": 11.8, "log10_rate_once_there_per_s": 1.7, "log10_rate_at_1_bar_per_s": -1.5, "its_range_over_the_methods": [-2.7, -1.5], "free_energy_of_reaction_eV": 0.65}, "900 °C": {"log10_prefactor_per_s": 11.7, "log10_rate_once_there_per_s": 5.8, "log10_rate_at_1_bar_per_s": 1.4, "its_range_over_the_methods": [0.7, 1.4], "free_energy_of_reaction_eV": 1.36}}}}, {"cell": 3, "atoms_M_and_X": [22, 83], "chosen_for": "being typical", "outcome": "The path has 2 saddles. The barrier counts from another minimum of the molecule's, which lies 0.60 eV under the path's start.", "over_the_free_gas_and_the_bare_film_eV": {"before the top": {"r²SCAN+rVV10": -0.37, "r²SCAN": -0.23, "rev-vdW-DF2": -0.22, "PBE0-D3(BJ)": -0.23}, "top": {"r²SCAN+rVV10": 0.88, "r²SCAN": 1.03, "rev-vdW-DF2": 0.98, "PBE0-D3(BJ)": 1.11}, "products": {"r²SCAN+rVV10": -0.41, "r²SCAN": -0.26, "rev-vdW-DF2": -0.28, "PBE0-D3(BJ)": -0.26}}, "barrier_eV": {"r²SCAN+rVV10": 1.25, "r²SCAN": 1.26, "rev-vdW-DF2": 1.2, "PBE0-D3(BJ)": 1.35}, "r²SCAN+rVV10": {"zero-point_energies_to_add_eV": {"before the top": 0.08, "top": 0.03, "products": 0.1}, "top's_imaginary_wavenumber_with_the_rest_of_the_film_held_per_cm": 174, "each_step's_start,_saddle_and_end_over_the_path's_start,_at_the_search's_settings,_eV": [[0.0, 0.6, 0.42], [0.42, 0.45, -0.6]], "bare_film": {"M's_neighbours_Å": "O 1.62, O 1.62, O 1.63, C 1.84", "X's_neighbours_Å": "Si 1.61, Si 1.63", "angles_at_X_from_M_degrees": [148], "distances_Å": {"M–X": 1.63}, "Bader_charges": {"M": 3.17, "X": -1.64}, "gap_at_Γ_eV": {"r²SCAN+rVV10": 6.12, "PBE0-D3(BJ)": 7.88}}, "before the top": {"distances_Å": {"M–X": 1.66, "M–Y": 3.63, "Y–H": 0.95, "X–H": 1.67}, "Bader_charges": {"M": 3.16, "X": -1.63, "Y": -0.79, "H": 0.75}, "Y's_neighbours_Å": "H 0.95", "gap_at_Γ_eV": {"r²SCAN+rVV10": 6.06, "PBE0-D3(BJ)": 7.83}}, "top": {"distances_Å": {"M–X": 1.79, "M–Y": 1.99, "Y–H": 1.33, "X–H": 1.07}, "Bader_charges": {"M": 3.15, "X": -1.56, "Y": -0.82, "H": 0.69}, "gap_at_Γ_eV": {"r²SCAN+rVV10": 6.08, "PBE0-D3(BJ)": 7.86}}, "products": {"distances_Å": {"M–X": 3.05, "M–Y": 1.6, "Y–H": 3.4, "X–H": 0.97}, "Bader_charges": {"M": 3.17, "X": -1.48, "Y": -0.86, "H": 0.67}, "Y's_neighbours_Å": "Si 1.60", "gap_at_Γ_eV": {"r²SCAN+rVV10": 6.2, "PBE0-D3(BJ)": 7.99}}, "atoms_about_M_at_the_top_Å": "Si(M) 0.00 0.00 0.00; O 0.45 1.07 -1.13; O 0.86 0.52 1.31; O(X) 0.93 -1.52 -0.12; C -1.69 -0.12 0.74; F(Y) -0.70 -1.12 -1.49; H(H) 0.31 -1.79 -0.95; H -1.69 -0.99 1.41; H -1.93 0.75 1.35; H -2.48 -0.28 0.00; Si 1.99 -2.49 0.71; H -2.15 1.27 -2.26; O 3.14 -1.55 1.33; O -0.08 0.56 -3.72; H -1.72 -3.38 -0.91; O 1.20 -3.24 1.91; H -0.30 -3.92 -1.83; O 2.49 -3.53 -0.39; C -1.39 -3.81 -1.86; O -3.00 -1.62 -2.98; O -0.57 -2.06 -4.02; Si -1.85 -2.74 -3.29", "rates": {"25 °C": {"log10_prefactor_per_s": 12.9, "log10_rate_once_there_per_s": -8.2, "log10_rate_at_1_bar_per_s": -9.7, "its_range_over_the_methods": [-13.7, -9.7], "free_energy_of_reaction_eV": 0.09}, "400 °C": {"log10_prefactor_per_s": 12.3, "log10_rate_once_there_per_s": 3.0, "log10_rate_at_1_bar_per_s": -1.5, "its_range_over_the_methods": [-3.2, -1.5], "free_energy_of_reaction_eV": 0.65}, "900 °C": {"log10_prefactor_per_s": 12.1, "log10_rate_once_there_per_s": 6.8, "log10_rate_at_1_bar_per_s": 1.5, "its_range_over_the_methods": [0.4, 1.5], "free_energy_of_reaction_eV": 1.36}}}}, {"cell": 3, "atoms_M_and_X": [27, 67], "chosen_for": "a low top", "outcome": "The path has 2 saddles. The barrier counts from another minimum of the molecule's, which lies 0.11 eV under the path's start.", "over_the_free_gas_and_the_bare_film_eV": {"before the top": {"r²SCAN+rVV10": -0.44, "r²SCAN": -0.32, "rev-vdW-DF2": -0.35, "PBE0-D3(BJ)": -0.38}, "top": {"r²SCAN+rVV10": 0.56, "r²SCAN": 0.69, "rev-vdW-DF2": 0.57, "PBE0-D3(BJ)": 0.69}, "products": {"r²SCAN+rVV10": -0.4, "r²SCAN": -0.26, "rev-vdW-DF2": -0.25, "PBE0-D3(BJ)": -0.28}}, "barrier_eV": {"r²SCAN+rVV10": 1.0, "r²SCAN": 1.01, "rev-vdW-DF2": 0.92, "PBE0-D3(BJ)": 1.07}, "r²SCAN+rVV10": {"zero-point_energies_to_add_eV": {"before the top": 0.08, "top": 0.01, "products": 0.09}, "top's_imaginary_wavenumber_with_the_rest_of_the_film_held_per_cm": 327, "each_step's_start,_saddle_and_end_over_the_path's_start,_at_the_search's_settings,_eV": [[0.0, 0.84, 0.61], [0.62, 0.65, -0.03]], "bare_film": {"M's_neighbours_Å": "O 1.63, O 1.64, O 1.65, C 1.84", "X's_neighbours_Å": "Si 1.63, Si 1.64", "angles_at_X_from_M_degrees": [134], "distances_Å": {"M–X": 1.63}, "Bader_charges": {"M": 3.14, "X": -1.64}, "gap_at_Γ_eV": {"r²SCAN+rVV10": 6.12, "PBE0-D3(BJ)": 7.88}}, "before the top": {"distances_Å": {"M–X": 1.63, "M–Y": 3.74, "Y–H": 0.96, "X–H": 3.51}, "Bader_charges": {"M": 3.14, "X": -1.64, "Y": -0.8, "H": 0.75}, "Y's_neighbours_Å": "H 0.96", "gap_at_Γ_eV": {"r²SCAN+rVV10": 6.07, "PBE0-D3(BJ)": 7.84}}, "top": {"distances_Å": {"M–X": 1.78, "M–Y": 1.99, "Y–H": 1.32, "X–H": 1.08}, "Bader_charges": {"M": 3.13, "X": -1.57, "Y": -0.82, "H": 0.68}, "gap_at_Γ_eV": {"r²SCAN+rVV10": 6.1, "PBE0-D3(BJ)": 7.88}}, "products": {"distances_Å": {"M–X": 3.28, "M–Y": 1.6, "Y–H": 2.97, "X–H": 0.97}, "Bader_charges": {"M": 3.15, "X": -1.46, "Y": -0.86, "H": 0.65}, "Y's_neighbours_Å": "Si 1.60", "gap_at_Γ_eV": {"r²SCAN+rVV10": 6.19, "PBE0-D3(BJ)": 7.95}}, "atoms_about_M_at_the_top_Å": "Si(M) 0.00 0.00 0.00; O -0.35 -1.55 0.40; O 0.42 0.64 1.51; O(X) -1.41 1.08 -0.14; C 1.48 0.38 -1.03; F(Y) -0.95 -0.37 -1.71; H(H) -1.60 0.60 -1.09; H 1.81 -0.53 -1.55; H 1.23 1.10 -1.82; H 2.31 0.77 -0.45; Si -0.90 -2.22 1.77; Si -1.68 2.72 0.21; C -0.25 3.67 -0.40; H -3.16 -1.33 -1.70; O -1.90 2.85 1.80; O -3.05 3.06 -0.56; H -2.53 0.71 -3.49; H -0.83 -2.42 -3.83", "rates": {"25 °C": {"log10_prefactor_per_s": 13.1, "log10_rate_once_there_per_s": -3.9, "log10_rate_at_1_bar_per_s": -4.3, "its_range_over_the_methods": [-6.3, -4.2], "free_energy_of_reaction_eV": 0.1}, "400 °C": {"log10_prefactor_per_s": 12.5, "log10_rate_once_there_per_s": 5.0, "log10_rate_at_1_bar_per_s": 1.1, "its_range_over_the_methods": [0.1, 1.1], "free_energy_of_reaction_eV": 0.65}, "900 °C": {"log10_prefactor_per_s": 12.3, "log10_rate_once_there_per_s": 8.0, "log10_rate_at_1_bar_per_s": 3.0, "its_range_over_the_methods": [2.4, 3.0], "free_energy_of_reaction_eV": 1.34}}}}, {"cell": 3, "atoms_M_and_X": [27, 82], "chosen_for": "a low top", "outcome": "The path has one saddle.", "over_the_free_gas_and_the_bare_film_eV": {"before the top": {"r²SCAN+rVV10": -0.44, "r²SCAN": -0.32, "rev-vdW-DF2": -0.36, "PBE0-D3(BJ)": -0.38}, "top": {"r²SCAN+rVV10": 0.59, "r²SCAN": 0.71, "rev-vdW-DF2": 0.62, "PBE0-D3(BJ)": 0.73}, "products": {"r²SCAN+rVV10": -0.62, "r²SCAN": -0.5, "rev-vdW-DF2": -0.53, "PBE0-D3(BJ)": -0.5}}, "barrier_eV": {"r²SCAN+rVV10": 1.03, "r²SCAN": 1.04, "rev-vdW-DF2": 0.98, "PBE0-D3(BJ)": 1.11}, "r²SCAN+rVV10": {"zero-point_energies_to_add_eV": {"before the top": 0.07, "top": 0.01, "products": 0.1}, "top's_imaginary_wavenumber_with_the_rest_of_the_film_held_per_cm": 320, "bare_film": {"M's_neighbours_Å": "O 1.63, O 1.64, O 1.65, C 1.84", "X's_neighbours_Å": "Si 1.63, Si 1.64", "angles_at_X_from_M_degrees": [127], "distances_Å": {"M–X": 1.64}, "Bader_charges": {"M": 3.14, "X": -1.64}, "gap_at_Γ_eV": {"r²SCAN+rVV10": 6.12, "PBE0-D3(BJ)": 7.88}}, "before the top": {"distances_Å": {"M–X": 1.67, "M–Y": 3.74, "Y–H": 0.96, "X–H": 1.62}, "Bader_charges": {"M": 3.13, "X": -1.62, "Y": -0.8, "H": 0.75}, "Y's_neighbours_Å": "H 0.96", "gap_at_Γ_eV": {"r²SCAN+rVV10": 6.07, "PBE0-D3(BJ)": 7.84}}, "top": {"distances_Å": {"M–X": 1.8, "M–Y": 1.99, "Y–H": 1.32, "X–H": 1.08}, "Bader_charges": {"M": 3.13, "X": -1.57, "Y": -0.82, "H": 0.7}, "gap_at_Γ_eV": {"r²SCAN+rVV10": 6.08, "PBE0-D3(BJ)": 7.87}}, "products": {"distances_Å": {"M–X": 3.81, "M–Y": 1.62, "Y–H": 1.77, "X–H": 0.97}, "Bader_charges": {"M": 3.16, "X": -1.49, "Y": -0.86, "H": 0.68}, "Y's_neighbours_Å": "Si 1.62", "gap_at_Γ_eV": {"r²SCAN+rVV10": 6.03, "PBE0-D3(BJ)": 7.8}}, "atoms_about_M_at_the_top_Å": "Si(M) 0.00 0.00 0.00; O -1.26 1.03 -0.12; O 0.56 0.35 1.55; O(X) -0.47 -1.67 0.46; C 1.51 0.27 -1.03; F(Y) -0.75 -0.96 -1.57; H(H) -0.82 -1.80 -0.55; H 1.23 0.71 -1.99; H 2.00 -0.68 -1.26; H 2.23 0.92 -0.52; Si -0.97 -2.36 1.91; O -1.08 -1.14 2.94; H -3.10 -1.32 -1.42; H 0.83 -3.24 -1.71; H -2.46 0.58 -3.12; O 0.17 -3.41 2.38; O -2.34 -3.11 1.58; H -0.71 -2.45 -3.74", "rates": {"25 °C": {"log10_prefactor_per_s": 13.1, "log10_rate_once_there_per_s": -4.3, "log10_rate_at_1_bar_per_s": -4.7, "its_range_over_the_methods": [-6.9, -4.7], "free_energy_of_reaction_eV": -0.12}, "400 °C": {"log10_prefactor_per_s": 12.5, "log10_rate_once_there_per_s": 4.7, "log10_rate_at_1_bar_per_s": 1.0, "its_range_over_the_methods": [-0.1, 1.0], "free_energy_of_reaction_eV": 0.42}, "900 °C": {"log10_prefactor_per_s": 12.3, "log10_rate_once_there_per_s": 7.8, "log10_rate_at_1_bar_per_s": 2.9, "its_range_over_the_methods": [2.3, 2.9], "free_energy_of_reaction_eV": 1.12}}}}], "run_times": ["r²SCAN+rVV10 relaxation of the film alone, in VASP, 3 runs (144 atoms): 359 to 637 s each on 16 vCPUs (AMD EPYC, Intel Xeon).", "a search for the reaction's paths with the learned potential PET-MAD and D3(BJ), 4 runs (146 atoms): 4,363 to 10,258 s each on 8 vCPUs (AMD EPYC, Intel Xeon).", "r²SCAN+rVV10 search for the saddle and its two sides, in VASP, with the learned potential PET-MAD choosing the steps, 6 runs (146 atoms): 1,832 to 3,151 s each on 16 vCPUs (AMD EPYC, Intel Xeon).", "r²SCAN+rVV10 relaxation of the products, in VASP, with the learned potential PET-MAD choosing the steps, 6 runs (146 atoms): 340 to 650 s each on 16 vCPUs (AMD EPYC).", "r²SCAN+rVV10 relaxation of the film once the gas is taken out, in VASP, with the learned potential PET-MAD choosing the steps, 6 runs (144 atoms): 283 to 624 s each on 16 vCPUs (AMD EPYC, Intel Xeon).", "a search for the molecule's other poses with the learned potential PET-MAD and D3(BJ), 6 runs (146 atoms): 79 to 188 s each on 4 vCPUs (AMD EPYC).", "single points in r²SCAN+rVV10, then rev-vdW-DF2, then r²SCAN, then PBE0-D3(BJ), in VASP, 22 runs (2 to 146 atoms): 238 to 2,020 s each on 16 vCPUs (AMD EPYC, Intel Xeon).", "r²SCAN+rVV10 vibrations of the reacting atoms, by finite differences, in VASP, 24 runs (144 to 146 atoms): 583 to 1,890 s each on 16 vCPUs (AMD EPYC, Intel Xeon).", "r²SCAN+rVV10 single points with no spin, opposed spins and as a triplet, in VASP, 12 runs (146 atoms): 371 to 800 s each on 16 vCPUs (AMD EPYC, Intel Xeon).", "r²SCAN+rVV10 relaxation and vibrations of the free gas, in VASP (2 atoms): 341 s on 16 vCPUs (Intel Xeon)."]}